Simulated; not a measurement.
{"formula": "Zn2In2O5", "space_group": "P6_3/mmc", "property": "relaxed structure and formation energy", "method": {"name": "r²SCAN", "program": "dft", "known_error": "On oxides and halides in our tests, it missed measured formation enthalpies by 0.07 eV per atom and volumes by 1% on average. Its competing phases and elements may have used any of our builds. Put on one zero, their energies agreed within 0.13 meV per atom in nine of ten, but about one magnetic run in fifty ended in another state."}, "notes": ["A learned potential took the relaxation's first steps, and DFT finished it. No distortion of lower symmetry was looked for, except any that an order of spins or orbitals brings, so the crystal may be unstable against one.", "The hull is built from a list of measured and predicted phases of these elements, in the same method. Most of those were relaxed by a learned potential and then loosely by DFT, which in a few left the potential's cell as it was.", "A label such as In1 counts that element's sites, in the structure's order.", "The formation energy is relative to hcp Zn, tetragonal In and O₂ molecules.", "Our list of phases has no other structure of this formula, so none was compared.", "The relaxed crystal is itself among the listed phases, one from the Materials Project.", "The gap of an oxide of Zn, Cd, In or tetravalent Sn in r²SCAN is often half the real one."], "structure": {"cell": {"a": 3.43, "c": 22.791}, "sites": [["Zn", "4f", "1/3", "2/3", 0.6307], ["In", "2a", 0, 0, 0], ["In", "2c", "1/3", "2/3", 0.25], ["O", "2d", "1/3", "2/3", 0.75], ["O", "4f", "1/3", "2/3", 0.1544], ["O", "4f", "1/3", "2/3", 0.5449]], "relaxed_in": "r²SCAN", "before_relaxation": {"source": "a calculated one from the Materials Project", "space_group": "P6_3mc", "cell": {"a": 3.481, "c": 23.198}, "sites": [["Zn", "2b", "1/3", "2/3", 0], ["Zn", "2b", "1/3", "2/3", 0.2389], ["In", "2a", 0, 0, 0.3691], ["In", "2b", "1/3", "2/3", 0.621], ["O", "2b", "1/3", "2/3", 0.125], ["O", "2b", "1/3", "2/3", 0.3252], ["O", "2b", "1/3", "2/3", 0.5258], ["O", "2b", "1/3", "2/3", 0.7167], ["O", "2b", "1/3", "2/3", 0.9147]]}}, "values": {"formation_energy_eV_per_atom": -1.658, "energy_above_hull_meV_per_atom": 97, "cohesive_energy_eV_per_atom": 4.1, "band_gap_eV": 1.29, "gap_is_direct": true, "least_direct_gap_eV": 1.29, "density_g_per_cm3": 6.3, "volume_Å3_per_atom": 12.9, "magnetic_order": "none", "dimensions_of_bonding": 3, "is_polar": false, "nearest_neighbours_Å": {"Zn–O": 1.96, "In–O": 1.98}, "neighbours": {"Zn": "5 O (1 at 1.96, 3 at 2.05 and 1 at 2.72 Å)", "In1": "6 O at 2.23 Å [InO₆ octahedron, angles 79 to 101°]", "In2": "5 O (3 at 1.98 and 2 at 2.18 Å)", "O1": "3 In at 1.98 Å and 2 Zn at 2.72 Å", "O2": "3 Zn at 2.05 Å and 1 In at 2.18 Å", "O3": "1 Zn at 1.96 Å and 3 In at 2.23 Å"}, "shortest_distances_of_other_pairs_Å": {"Zn–In": 3.36, "Zn–Zn": 3.43, "In–In": 3.43}, "lowest_mixture_of_other_formulas": [{"formula": "In2O3", "space_group": "Ia-3", "share_of_atoms": 0.556, "formation_energy_eV_per_atom": -1.851, "structure_is_from": "the Materials Project"}, {"formula": "ZnO", "space_group": "P6_3mc", "share_of_atoms": 0.444, "formation_energy_eV_per_atom": -1.636, "structure_is_from": "the Materials Project"}], "energy_above_that_mixture_meV_per_atom": 97}, "measured": ["Measured on Zn2In2O5 (phase not stated): band gap 2.9 eV (3.6e+20 carriers per cm³)."], "notes_on_the_results": {"notes": ["The crystal's relaxation began in space group P6_3mc with 18 atoms in the primitive cell, and ended within 0.03 Å of the higher symmetry of space group P6_3/mmc.", "Through its 5 O, Zn shares edges with 3 In, and corners with 7 Zn (Zn–O–Zn 113 to 180°) and 3 In. Through its 6 O, In1 shares edges with 6 In, and corners with 6 Zn. Through its 5 O, In2 shares edges with 6 Zn, and corners with 6 In (In–O–In 120°).", "No moments survive from a start with parallel spins.", "The band gap is direct, at Γ."]}, "run_times": {"relaxation_and_ground_state": ["The learned potential PET-MAD, first guess at the structure, which DFT may not use (18 atoms): 15 s on 4 vCPUs (AMD EPYC).", "r²SCAN single point (18 atoms, 49 k-points, spin-polarised): 18 s on 4 vCPUs (AMD EPYC).", "r²SCAN relaxation (18 atoms, 49 k-points, 7 steps): 21 s on 4 vCPUs (AMD EPYC).", "r²SCAN relaxation (18 atoms, 242 k-points, 2 steps): 7 s on 16 vCPUs (AMD EPYC).", "r²SCAN single point with band energies, 2 runs (18 atoms, 49 k-points): 7 s (bands at 3 k-points) and 11 s (bands at 38 k-points) on 4 vCPUs (AMD EPYC).", "Together these used 6.7 vCPU-minutes."]}}